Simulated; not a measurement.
{"formula": "C14H20N4S", "space_group": "P2_1", "property": "Bader charges", "method": {"name": "r²SCAN+rVV10, with Bader's analysis of the density", "program": "our DFT code", "known_error": "In our tests on over 100 crystals, our DFT code's and VASP's mean charges of an element differed by 0.01 e in the median, and by about 0.3 e at most, in perchlorates, where our DFT code's match a calculation with all the electrons."}, "notes": ["Sites are numbered by element in the order of the structure's list, and are given only where an element's atoms differ by 0.05 e or more.", "A Bader charge is not an oxidation state: in a salt it's usually smaller, and in an alloy it also counts how the atoms share the space.", "Our own script averages the atoms' charges, and gives any maximum of the density on a bond between two like atoms of a non-metal or metalloid to those atoms.", "The remaining notes are on the crystal's structure and ground state.", "In a crystal of molecules, the gap in r²SCAN+rVV10 was typically 35 to 45% narrower than by G₀W₀ in our tests."], "values": {"mean_charges_e": {"C": 0.22, "H": 0.06, "N": -1.03, "S": -0.17}, "charges_of_unlike_sites_e": {"C1": 0.35, "C2": 0.01, "C3": 0.78, "C4": 0.58, "C5": 0.06, "C6": 0.6, "C7": 0.56, "C8": -0.04, "C9": 0.36, "C10": -0.02, "C11": 0.01, "C12": -0.03, "C13": -0.04, "C14": -0.04, "H1": 0.0, "H2": 0.03, "H3": 0.49, "H4": 0.1, "H5": -0.01, "H6": 0.07, "H7": 0.01, "H8": -0.03, "H9": 0.03, "H10": 0.09, "H11": -0.01, "H12": 0.06, "H13": 0.07, "H14": -0.01, "H15": 0.03, "H16": 0.0, "H17": 0.0, "H18": 0.08, "H19": 0.08, "H20": 0.08, "N1": -0.7, "N2": -0.88, "N3": -1.25, "N4": -1.3}, "mean_basin_volumes_Å3": {"C": 8.9, "H": 6.5, "N": 12.5, "S": 32.3}}, "structure": {"cell": {"a": 8.355, "b": 4.691, "c": 17.418, "beta": 92.07}, "sites": [["C", "2a", 0.0096, -0.0186, 0.3475], ["C", "2a", 0.0683, 0.0995, 0.425], ["C", "2a", 0.081, 0.2748, 0.236], ["C", "2a", 0.1465, 0.6509, 0.9752], ["C", "2a", 0.2387, 0, 0.4453], ["C", "2a", 0.24, 0.2254, 0.8105], ["C", "2a", 0.2583, 0.4359, 0.8718], ["C", "2a", 0.2795, 0.8271, 0.988], ["C", "2a", 0.2811, 0.9677, 0.3027], ["C", "2a", 0.3, 0.1159, 0.5225], ["C", "2a", 0.3472, 0.0803, 0.3798], ["C", "2a", 0.3647, 0.1757, 0.7536], ["C", "2a", 0.3969, 0.6006, 0.8804], ["C", "2a", 0.4066, 0.7995, 0.9395], ["H", "2a", 0.0135, 0.5363, 0.5305], ["H", "2a", 0.008, 0.7476, 0.349], ["H", "2a", 0.0198, 0.1285, 0.8476], ["H", "2a", 0.0457, 0.6651, 0.0127], ["H", "2a", 0.0665, 0.3331, 0.4219], ["H", "2a", 0.1102, 0.5558, 0.6681], ["H", "2a", 0.2239, 0.0489, 0.569], ["H", "2a", 0.2364, 0.7656, 0.4487], ["H", "2a", 0.2802, 0.7341, 0.3025], ["H", "2a", 0.2806, 0.978, 0.0352], ["H", "2a", 0.3018, 0.3493, 0.5219], ["H", "2a", 0.3284, 0.0047, 0.7146], ["H", "2a", 0.3519, 0.0386, 0.2552], ["H", "2a", 0.3573, 0.3135, 0.3767], ["H", "2a", 0.3832, 0.3703, 0.7204], ["H", "2a", 0.422, 0.0425, 0.5363], ["H", "2a", 0.4681, -0.0037, 0.391], ["H", "2a", 0.4797, 0.1208, 0.782], ["H", "2a", 0.4965, 0.5759, 0.8429], ["H", "2a", 0.5133, 0.9296, 0.9471], ["N", "2a", 0.068, 0.8829, 0.7559], ["N", "2a", 0.1062, 0.082, 0.8076], ["N", "2a", 0.1184, 0.0663, 0.288], ["N", "2a", 0.1354, 0.4604, 0.919], ["S", "2a", 0.21, 0.3847, 0.1683]], "relaxed_in": "r²SCAN+rVV10", "starting_structure": "a measured one from the Crystallography Open Database"}, "ground_state": {"method": "r²SCAN+rVV10", "program": "our DFT code", "energy_above_hull_meV_per_atom": 169, "magnetic_order": "none"}, "run_times": {"this_property": ["Our DFT code, r²SCAN+rVV10 single point with Bader charges (78 atoms, 70 k-points): 47 s on 16 vCPUs (AMD EPYC)."]}}